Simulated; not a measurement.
{"formula": "LaAg7Zn5", "space_group": "Imm2", "property": "optical response and colour of a metal", "method": {"name": "r²SCAN", "program": "dft", "known_error": "In our tests on 21 metals, its reflectance near 633 nm missed the measured one by 4 percentage points in the median, but by 19 to 28 in copper, TiN and AuAl₂, and in an earlier test by 38 in VN."}, "notes": ["The spectrum is that of independent particles, without local fields or spin–orbit coupling. The free electrons' damping isn't calculated, but taken as 0.1 eV. The transitions between bands are smeared by 0.1 eV, and their lifetimes, which would smooth peaks and dips, are left out.", "A reflectance is a flat surface's at normal incidence, and the colour is that of its mirror reflection in daylight. They and ε are means over polarisations. The film is free-standing and has that mean ε, and the sunlight is AM1.5G. The sphere is far smaller than the wavelength, and a value for a range is a mean over photon energy.", "r²SCAN puts the filled d bands of Ag too high, so any transitions from them begin too low, in a true metal by some tenths of an eV. r²SCAN misplaces the f levels of La, so the transitions from or to them are unreliable.", "The lowest plasmon is taken as the first energy at which ε₁ rises through zero with an ε₂ under 2, or under 5 if that zero is sharp. The strongest peak of energy loss can lie far higher. Over 8 eV ε₁ often grazes zero, so the plasmon can be many eV wide, and another zero could have counted. Its energy hasn't been tested against measurement."], "structure": {"cell": {"a": 5.162, "b": 9.366, "c": 9.387}, "sites": [["La", "2a", 0, 0, 0], ["Ag", "2a", 0, 0, 0.3473], ["Ag", "2a", 0, 0, 0.6474], ["Ag", "2b", 0, 0.5, 0.28], ["Ag", "4d", 0, 0.2854, 0.5058], ["Ag", "4d", 0, 0.3514, 0.0015], ["Zn", "2b", 0, 0.5, 0.7295], ["Zn", "8e", 0.2502, 0.2527, 0.7539]], "relaxed_in": "r²SCAN", "starting_structure": "a calculated one from the Alexandria database"}, "values": {"unscreened_plasma_energy_of_free_electrons_eV": 5.01, "least_unscreened_plasma_energy_over_polarisations_eV": 4.87, "polarisation_of_plasmon_and_onset": "none, as they are those of the mean ε", "lowest_plasmon_eV": 8.8, "interband_onset_eV": null, "reflectance_percent": {"450 nm": 64, "550 nm": 72, "633 nm": 76, "650 nm": 76}, "permittivity_at_633_nm": {"ε1": -17, "ε2": 13}, "interband_ε2": {"0.5 eV": 123, "0.75 eV": 77, "1 eV": 55, "1.25 eV": 33, "1.5 eV": 21, "2 eV": 12, "3 eV": 6.0, "5 eV": 5.2}, "plasmonic_quality_−ε1/ε2_at_633_nm": 1.3, "colour_CIELAB": {"L*": 88, "a*": 0, "b*": 7, "C*": 7}, "sunlight_absorbed_by_an_opaque_piece_percent": 25, "daylight_through_a_10_nm_film_percent": 32, "width_of_hyperbolic_range_eV": 0.0, "absorption_of_a_small_sphere_in_water_um2_per_um3": {"400 to 700 nm": 24, "700 to 1350 nm": 2.7}, "mean_interband_ε2_from_800_to_2500_nm": 57}, "ground_state": {"method": "r²SCAN", "program": "dft", "energy_above_hull_meV_per_atom": 5, "magnetic_order": "none"}, "notes_on_the_results": {"notes": ["The free electrons' plasma energy is 5.01 eV (5.2 along a, 4.9 along b and 4.9 along c). With the transitions between bands, the lowest plasmon lies at 8.80 eV, where the mean ε₁ rises through zero and ε₂, with the free electrons' part, is 1.8.", "The mean ε₂ of the transitions between bands is already over 1 at 0.3 eV, the lowest energy that is looked at, so no onset is given. A clear window, in which it stays under 1 just above the plasmon, is looked for only where the plasmon lies under 5 eV.", "At 633 nm, depending on the polarisation, it reflects 75% along a, 79% along b and 75% along c, a contrast of 4 points.", "The absorption of a small sphere of it in water has no strong, clear peak between 0.5 and 5 eV, but rises to 103 μm² per μm³ by 5 eV. The sphere's plasmon needs ε₁ near −3.5 and a small ε₂."]}, "run_times": {"this_property": ["r²SCAN single point with independent-particle optics (13 atoms, 320 k-points, 80-point k-mesh for the optics, 183 bands, k·p interpolation between the k-points): 2.3 min on 4 vCPUs (AMD EPYC)."]}}